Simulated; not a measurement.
{"formula": "Sr2NiRhO6", "space_group": "Fm-3m", "property": "band gap and magnetic moments under pressure", "method": {"name": "r²SCAN+U (U = 2.4 eV on Ni), from cells of slightly less and more volume with the shape and atoms relaxed, at 0 K", "program": "dft", "known_error": "In our tests of r²SCAN on nine mostly stiff crystals without moments, the gap's dE/d ln V was on average 1.0 eV from the measured one and its dE/dP 7 meV per GPa, though a soft crystal's error per GPa can be many times that, and those tests say nothing of a magnet's slopes."}, "notes": ["The remaining notes are on the crystal's structure and ground state.", "r²SCAN+U can choose the wrong magnetic order, or give one to a crystal that really has none."], "caution": "Some of these results are doubtful; see the notes after them.", "structure": {"cell": {"a": 7.834}, "sites": [["Sr", "8c", 0.25, 0.25, 0.25], ["Ni", "4a", 0, 0, 0], ["Rh", "4b", 0.5, 0.5, 0.5], ["O", "24e", 0.2555, 0, 0]], "relaxed_in": "r²SCAN+U (U = 2.4 eV on Ni)", "starting_structure": "a calculated one from the Open Quantum Materials Database"}, "values": {"gap_slope_with_pressure_meV_per_GPa": null, "gap_slope_with_log_volume_eV": null, "least_direct_gap_slope_with_log_volume_eV": null, "log_moment_slope_with_log_volume": 0.09, "hydrostatic_bulk_modulus_GPa": 150}, "ground_state": {"method": "r²SCAN+U", "program": "dft", "energy_above_hull_meV_per_atom": 6, "band_gap_eV": 0.45, "magnetic_order": "antiferromagnetic"}, "notes_on_the_results": {"notes": ["With 2% less and more volume (steps of 0.02 in ln V), and the shape and atoms relaxed, in the same magnetic order, the pressure changes by +3.14 and −2.86 GPa, which is a bulk modulus of 150 GPa.", "The r²SCAN+U gap changes by −11 meV when squeezed and by −43 meV when stretched. Those make no single slope. The squeezed side alone gives a dE/d ln V of 0.55 eV and the stretched side −2.15, and neither counts as a result.", "The least direct gap changes by +13 meV when squeezed and by −43 meV when stretched. Those make no single slope. The squeezed side alone gives a dE/d ln V of −0.64 eV and the stretched side −2.15, and neither counts as a result.", "The integral of the spin density's size, which is 0.49 μB per atom, changes by −0.18% when squeezed and by +0.17% when stretched, so d ln m/d ln V is 0.09.", "Its elastic constants didn't settle whether the structure is mechanically stable, and these results are for it with its symmetry kept.", "The remaining notes are on the crystal's structure and ground state.", "In its magnetic order, a distortion strains the crystal by up to 0.3% and shifts atoms by up to 0.01 Å, which is averaged out in the structure that is given.", "The crystal has moments on Rh, which has no U, and in our tests on such compounds the gap in r²SCAN+U was typically a third of HSE06's.", "The ground state leaves out spin–orbit coupling, which is strong on Rh, and can change or remove the moments, and with them the order and any gap."]}, "run_times": {"this_property": ["r²SCAN+U relaxation in a fixed cell, 5 runs (40 atoms, 100 k-points, spin-polarised): from 50 s (2 steps) to 1.7 min (5 steps) on 16 vCPUs (AMD EPYC), summing to 6.7 min.", "r²SCAN+U single point with band energies, 3 runs (40 atoms, 100 k-points, spin-polarised): from 26 s (bands at 21 k-points) to 45 s (bands at 20 k-points) on 16 vCPUs (AMD EPYC), summing to 1.8 min.", "Together these used 2.2 vCPU-hours."]}}